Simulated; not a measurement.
{"formula": "Y3AgO6", "space_group": "P-1", "property": "Seebeck coefficient against doping and temperature", "of": {"carriers": "holes"}, "method": {"name": "Boltzmann equation at a constant relaxation time, on HSE06's bands with spin–orbit coupling, as our own script fitted them to its levels and r²SCAN's", "program": "The DFT code and BoltzTraP2 26.3.1", "known_error": "In our only tests with gaps over 1 eV in r²SCAN, on three oxides and TiCoSb, whose gaps reach 2.2 eV, it fell short of all 14 measured coefficients, typically by a third."}, "notes": ["BoltzTraP2 interpolated the bands from 545 k-points that symmetry leaves distinct, and misses further points near the edges by about 1 meV.", "Each mass is that of one parabolic band with as many holes and the same conductivity or Seebeck coefficient.", "While one sign of carrier conducts, the coefficient depends on how the relaxation time changes with energy, and not on its length. The second set of values has scattering in proportion to the density of states, which in doped crystals missed measurements by more, nearly always falling short, and sometimes had the wrong sign.", "Doping only moves the Fermi level in the static crystal's bands, which is crude at 10²¹ per cm³. Phonon drag and polarons are left out, and whether the crystal can be so doped or so heated isn't calculated.", "The remaining notes are on the crystal's structure and ground state.", "In our tests on oxides and fluorides of Cu or Ag that is beyond divalent, the gap in r²SCAN was typically 45 to 65% narrower than HSE06's, which may itself be too wide."], "caution": "Some of these results are doubtful; see the notes after them.", "values": {"net_doping_per_cm3": [1e+18, 1e+19, 1e+20, 1e+21], "seebeck_coefficient_microvolt_per_K": {"300 K": [706, 508, 309, 106], "600 K": [754, 555, 357, 157], "900 K": [790, 592, 394, 197]}, "seebeck_coefficient_with_scattering_by_density_of_states_microvolt_per_K": {"300 K": [712, 514, 315, 107], "600 K": [740, 541, 342, 132], "900 K": [761, 562, 363, 159]}, "seebeck_coefficient_by_axis_microvolt_per_K": {"best conducting": {"300 K": [705, 506, 307, 102], "600 K": [745, 547, 348, 145], "900 K": [774, 576, 377, 177]}, "second": {"300 K": [725, 527, 329, 136], "600 K": [803, 605, 407, 213], "900 K": [848, 649, 451, 255]}, "third": {"300 K": [711, 513, 316, 144], "600 K": [861, 663, 466, 282], "900 K": [921, 723, 525, 327]}}, "conductivity_over_relaxation_time_1e18_per_ohm_m_s": {"300 K": [0.016, 0.16, 1.6, 16], "600 K": [0.014, 0.14, 1.4, 13], "900 K": [0.011, 0.11, 1.1, 10]}, "conductivity_over_relaxation_time_by_axis_1e18_per_ohm_m_s": {"best conducting": {"300 K": [0.044, 0.44, 4.4, 42], "600 K": [0.037, 0.37, 3.7, 34], "900 K": [0.028, 0.28, 2.8, 25]}, "second": {"300 K": [0.0034, 0.034, 0.34, 3.7], "600 K": [0.0039, 0.039, 0.39, 4.2], "900 K": [0.004, 0.04, 0.4, 4.1]}, "third": {"300 K": [0.00088, 0.0088, 0.087, 0.85], "600 K": [0.0012, 0.012, 0.12, 1.4], "900 K": [0.0017, 0.017, 0.17, 1.9]}}, "fermi_level_below_the_valence_band_top_eV": {"300 K": [-0.16, -0.1, -0.04, 0.05], "600 K": [-0.36, -0.24, -0.12, 0.02], "900 K": [-0.58, -0.4, -0.22, -0.03]}, "conductivity_mass_in_electron_masses": {"300 K": [1.7, 1.7, 1.7, 1.8], "600 K": [2.0, 2.0, 2.0, 2.2], "900 K": [2.5, 2.5, 2.5, 2.8]}, "seebeck_mass_in_electron_masses": {"300 K": [5.2, 5.2, 5.1, 3.8], "600 K": [3.8, 3.8, 3.7, 3.3], "900 K": [3.3, 3.3, 3.3, 3.1]}, "highest_power_factor_over_relaxation_time_1e10_W_per_m_K2_s": {"300 K": 22, "600 K": 33, "900 K": 40}, "doping_at_that_power_factor_per_cm3": {"300 K": 4e+20, "600 K": 7e+20, "900 K": 1e+21}, "seebeck_coefficient_at_that_power_factor_microvolt_per_K": {"300 K": 181, "600 K": 183, "900 K": 197}, "gap_of_these_bands_eV": 2.47}, "structure": {"cell": {"a": 3.565, "b": 5.534, "c": 7.016, "alpha": 90.11, "beta": 102.85, "gamma": 91.29}, "sites": [["Ag", "1a", 0, 0, 0], ["Y", "1b", 0, 0, 0.5], ["Y", "2i", 0.3862, 0.4685, 0.2351], ["O", "2i", 0.1296, 0.8002, 0.7879], ["O", "2i", 0.1662, 0.3134, 0.8935], ["O", "2i", 0.4773, 0.7436, 0.4714]], "relaxed_in": "r²SCAN", "starting_structure": "a guess, made by putting other elements into another crystal's structure, and relaxing or resizing it with learned potentials"}, "ground_state": {"method": "r²SCAN", "program": "dft", "energy_above_hull_meV_per_atom": 0, "magnetic_order": "none"}, "notes_on_the_results": {"notes": ["The bands are r²SCAN's, corrected by a fit to HSE06's own levels at 56 k-points. Near the edges the fit misses a point that is left out of it by about 8 meV, on average.", "The bands have a gap of 2.47 eV, against a gap of 1.44 eV in r²SCAN with spin–orbit coupling.", "Within 0.3 eV of their top, the valence bands have maxima at Γ (one valley), at a point near k = (0.08, 0.43, 0) (2 valleys, 0.15 eV lower), at the zone-boundary point k = (−0.5, 0.5, 0.5) (one valley, 0.23 eV lower), at a point near k = (0.14, 0.14, 0.13) (2 valleys, 0.26 eV lower) and further off at other points. Here k is in the reciprocal axes of the conventional cell. Valleys with a barrier of under 15 meV between them count as one.", "The values without an axis are for grains of all orientations side by side. In so low a symmetry the axes are the conductivity's principal ones, which are found anew at each doping and temperature. It can conduct under 5% as well along the third as it does at best, so the coefficient there is of little use.", "The highest power factor is sought among the dopings of 10¹⁷ to 10²¹ per cm³ that give the coefficient the carriers' own sign, and leave the Fermi level within 0.5 eV of the gap. At 900 K it is still rising at one of those limits."]}, "run_times": {"this_property": ["r²SCAN+SOC single point with band energies, 7 runs (10 atoms, 72 k-points): from 9 s (bands at 65 k-points) to 30 s (bands at 156 k-points) on 16 vCPUs, summing to 2.1 min.", "Gaussian-process model of a hybrid's correction to the bands, 3 runs: 2 to 6 s each on 4 vCPUs (Intel Xeon), summing to 11 s.", "HSE06+SOC single point with band energies, 2 runs (10 atoms, 36 k-points, light settings): 57 s (bands at 20 k-points) and 61 s (bands at 16 k-points) on 16 vCPUs.", "BoltzTraP2, band interpolation and Boltzmann transport (10 atoms, 9 bands, 545 irreducible k-points): 12 s on 4 vCPUs (Intel Xeon).", "BoltzTraP2, band interpolation and search for valleys (10 atoms, 9 bands, 545 irreducible k-points): 8 s on 4 vCPUs (Intel Xeon).", "Together these used 67 vCPU-minutes."]}}